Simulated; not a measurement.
{"formula": "K2AcIO6", "space_group": "Fm-3m", "property": "refractive index and optical absorption", "method": {"name": "r²SCAN by independent particles, moved to HSE06's gap, without excitons, local fields, phonons or spin–orbit coupling", "program": "dft", "known_error": "In our tests on 54 crystals with direct gaps over 1.2 eV, it missed the refractive index measured below the gap by 3% on average, while Abbe numbers were about a quarter too high, and absorption near the edge was often only half the measured."}, "notes": ["If p, d or f levels of I form a band edge, spin–orbit coupling mixes them, which can brighten a weak or forbidden transition, though not one that parity forbids.", "The remaining notes are on the crystal's structure and ground state.", "The gap in r²SCAN is typically 20 to 30% too narrow, by our tests."], "structure": {"cell": {"a": 8.64}, "sites": [["K", "8c", 0.25, 0.25, 0.25], ["Ac", "4a", 0, 0, 0], ["I", "4b", 0.5, 0.5, 0.5], ["O", "24e", 0.2819, 0, 0]], "relaxed_in": "r²SCAN", "starting_structure": "a calculated one from the Alexandria database"}, "values": {"refractive_index_at_long_wavelengths": 1.79, "electronic_permittivity": 3.19, "refractive_index_at_589_nm": 1.81, "abbe_number": 47, "onset_of_direct_absorption_at_1_per_μm_eV": 5.35, "onset_above_band_gap_eV": 0.79, "onset_of_direct_absorption_at_10_per_μm_eV": 5.96, "direct_absorption_at_589_nm_per_μm": 0, "efficiency_of_an_ideal_solar_cell_0.5_μm_thick_by_direct_absorption_percent": 0.0}, "ground_state": {"method": "r²SCAN", "program": "dft", "energy_above_hull_meV_per_atom": 0, "magnetic_order": "none"}, "notes_on_the_results": {"notes": ["Every transition is moved up by 1.14 eV, which makes the least direct gap 4.58 eV, as in HSE06. The band gap in HSE06 is 4.56 eV, and without phonons nothing is absorbed between the two.", "The transition across r²SCAN's least direct gap, at X, is forbidden or nearly so: its Kane energy 2|p|²/m is under 0.01 eV. The first transition at that point whose mean Kane energy is 1 eV or more lies 1.29 eV higher.", "Direct absorption that is under 1 per μm, but can still matter in a thick piece, begins at the least direct gap of 4.58 eV.", "Up to 12 eV, the mean ε₂, smoothed by 0.1 eV, has peaks of 2.4 at 6.4 eV, 1.6 at 8.1 eV, 5.3 at 9.3 eV and 6.8 at 10.8 eV.", "The onsets share the error of HSE06's gap. In our tests on crystals other than halides to which it gave 4 to 6 eV, HSE06 missed 14 measured band gaps by 0.4 eV on average, nearly always too narrow, and 28 edges of absorption by as much, either way."]}, "run_times": {"this_property": ["HSE06 single point with band energies (10 atoms, 3×3×3 k-mesh, bands at 3 k-points): 17 s on 16 vCPUs (Intel Xeon).", "r²SCAN single point with independent-particle optics, 2 runs (10 atoms, 5×5×5 k-mesh): 6 s (1 k-point for the optics, 30 empty bands) and 30 s (46 empty bands, k·p interpolation between the k-points) on 4 vCPUs (AMD EPYC).", "Together these used 6.9 vCPU-minutes."]}}